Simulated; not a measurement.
{"formula": "(NH4)2SrFe(CN)6·2H2O", "space_group": "C2/c", "property": "lattice thermal conductivity", "of": {"temperature_K": 300}, "method": {"name": "the phonons' Boltzmann equation with three-phonon, four-phonon and isotope scattering, and wave-like tunnelling between branches, on forces from r²SCAN+rVV10", "program": "The DFT code, phono3py 4.13 and FourPhonon 1.3, with our own scripts for the force constants", "known_error": "In our tests near 300 K, some in PBEsol, crystals that were too anharmonic for this method or had imaginary modes came out at 0.3 to 4 times the measured value."}, "notes": ["An element's sites are numbered in the order in which the structure lists them.", "Wavevectors q are in the reciprocal axes of the conventional cell.", "The remaining notes are on the crystal's structure and ground state.", "The gap in r²SCAN+rVV10 is typically 20 to 30% too narrow, by our tests."], "caution": "Some of these results are doubtful; see the notes after them.", "structure": {"cell": {"a": 12.103, "b": 7.413, "c": 15.05, "beta": 106.61}, "sites": [["Sr", "4e", 0, 0.2341, 0.25], ["Fe", "4c", 0.25, 0.25, 0], ["C", "8f", 0.138, 0.0868, 0.935], ["C", "8f", 0.1543, 0.3198, 0.0726], ["C", "8f", 0.1876, 0.4335, 0.9145], ["O", "8f", 0.1913, 0.0635, 0.2538], ["N", "8f", 0.0675, 0.0159, 0.3953], ["N", "8f", 0.0984, 0.3685, 0.1201], ["N", "8f", 0.1107, 0.2423, 0.5738], ["N", "8f", 0.1549, 0.449, 0.3614], ["H", "8f", 0.0594, 0.1545, 0.5976], ["H", "8f", 0.0891, 0.2274, 0.5032], ["H", "8f", 0.0969, 0.3739, 0.5907], ["H", "8f", 0.1959, 0.2077, 0.6021], ["H", "8f", 0.2292, 0.0254, 0.7994], ["H", "8f", 0.237, 0.0644, 0.2104]], "relaxed_in": "r²SCAN+rVV10", "starting_structure": "a measured one from the Crystallography Open Database"}, "values": {"conductivity_W_per_m_K": null}, "ground_state": {"method": "r²SCAN+rVV10", "program": "dft", "energy_above_hull_meV_per_atom": 127, "magnetic_order": "none"}, "notes_on_the_results": {"notes": ["The conductivity isn't settled, since at 300 K the calculated widths of its phonons are on average 91.0% of their frequencies, counting none as over 100%, and we trust this perturbation theory only up to 8%. Without four-phonon scattering, whose calculated rates are unsure once they are so high, the mean width would be 8.3%. The fitted force constants give no imaginary phonon.", "The solution itself came to 2.44 W/(m K), as a mean over directions. That and the figures below may be far off, and count as no values. In our tests, crystals that were too anharmonic mostly came out at 0.4 to 0.9 times their measured conductivities, but CuI at 4 times. The force constants were fitted to the forces in 70 randomly displaced supercells, with Born charges found by perturbation theory with r²SCAN.", "By direction, the solution came to 2.27 W/(m K) along a, 2.05 along b and 3.13 along c, and its principal values are 2.05, 2.11 and 3.15. The lowest lies along b.", "The heat capacity is 2.11 MJ/(m³ K). In displacements as large as classical thermal motion's, the cubic forces are 17% of the harmonic ones. The strongest bonds set that figure, which says little of a loosely held atom. Over all the modes, most of which carry little heat, the phonons' widths are on average 91.0% of their frequencies, and would be 8.3% without four-phonon scattering. Four-phonon collisions make 87% of the scattering of those that carry the heat.", "Half of the heat is carried by phonons below 26 cm⁻¹, and nine tenths below 158, in a spectrum that reaches 3743 and whose widest gap runs from 2155 to 3196. Half is carried by free paths of over 0.53 nm, in modes that hold 0.13% of the heat capacity. Half is carried by phonons that are faster than 2.6 km/s, and half by those that live longer than 0.20 ps. These medians follow whichever modes still carry the heat, so more scattering can raise them.", "By frequency, 68% of the heat is carried below 40 cm⁻¹, and from there, in steps of 20 cm⁻¹, the shares are 6, 4, 2, 3, 4, 3, 3 and 2%, with 4% above 200. By branch, counted from the lowest at each wavevector, the first 6 carry 21, 46, 2, 2, 1 and 1%, and the other 174 together 27%.", "These are the 8 modes with the largest shares of the heat on this mesh of 90 wavevectors, each with its number of equivalent wavevectors, its frequency, speed and lifetime, and their joint share: branch 2 at q = (0, 0, 1/3), ×2, 24 cm⁻¹, 3.2 km/s, 1.6 ps, 30.4%; branch 1 at q = (1/3, 0, 0), ×2, 26 cm⁻¹, 2.7 km/s, 0.44 ps, 6.8%; branch 1 at q = (0, 0, 1/3), ×2, 22 cm⁻¹, 2.9 km/s, 0.38 ps, 6.0%; branch 2 at q = (1/3, 0, 0), ×2, 28 cm⁻¹, 2.9 km/s, 0.20 ps, 3.7%; branch 2 at q = (0, 1/5, 0), ×2, 32 cm⁻¹, 3.2 km/s, 0.15 ps, 3.4%; branch 1 at q = (1/3, 0, −1/3), ×2, 20 cm⁻¹, 2.2 km/s, 0.25 ps, 2.6%; branch 2 at q = (1/3, 0, −1/3), ×2, 21 cm⁻¹, 1.9 km/s, 0.28 ps, 2.3%; branch 2 at q = (0, 1/5, 1/3), ×4, 29 cm⁻¹, 2.9 km/s, 0.07 ps, 2.1%. The modes nearest Γ also stand for the longer waves that the mesh misses, so their shares, and those of the lowest frequencies, depend on the mesh. The four-phonon rates are sampled at random, so the lifetime and share of a mode that is scattered mostly that way can be far off.", "It would be 12% higher without four-phonon scattering, the same with one isotope of each element, and the same by relaxation times. Tunnelling between modes gives 99% of it, or 2.4 W/(m K), which is left out of the shares of the heat above. In grains of 100 nm, whose walls scatter every phonon, it is 2.44 W/(m K), or 100% as much. That includes 2.4 W/(m K) of tunnelling, which was calculated again with the walls' scattering added to the modes' widths. Of the heat in those grains, tunnelling aside, half is carried below 26 cm⁻¹ and nine tenths below 160, and the lowest three branches carry 68%. With tunnelling, the conductivity within such a grain is 2.27 W/(m K) along a, 2.05 along b and 3.13 along c. Tunnelling isn't calculated again for the mean values without four-phonon scattering and with one isotope of each element, but is held at 2.4 W/(m K).", "By the fitted force constants, the lowest optical mode at Γ is 41 cm⁻¹, with 49% of its kinetic energy on N (22% on N4 and 15% on N1), 33% on O and 11% on C; and the lowest mode of the waves that double the cell, at q = (0, 0, 1/2), is 32 cm⁻¹, moving the atoms mostly along a, with 31% of its kinetic energy on N, 22% on Sr, 19% on C, 14% on Fe and 11% on O. Under 40 cm⁻¹ the fit can be off by tens of cm⁻¹, and can hide a weak instability. A mode can be low because its atoms are heavy, so these shares needn't show which atom is held most loosely.", "At 300 K its phonons are strongly damped. Heat then also shifts their frequencies, which is left out, and can change the value by a third or more. The widths and the four-phonon share may be too high, and the conductivity too low, since the crystal has stiff bonds, with phonons up to 3743 cm⁻¹, and where such bonds swing, as in a molecular ion, this method can overstate four-phonon scattering. Hydrogen's zero-point motion is large, and its effect on the force constants is left out. In our test, r²SCAN gave LiH 1.5 times its measured conductivity, and NaH 3 times a pressed pellet's.", "In its harmonic spectrum, by frozen waves, a mode at Γ or on the zone's boundary is too soft, beside the calculation's noise, to be sure of its frequency or that it's real."]}, "run_times": {"this_property": ["Drawing of randomly displaced supercells: 11 s on 4 vCPUs (AMD EPYC).", "r²SCAN+rVV10 single point, 74 runs: from 13 s (180 atoms, 2 k-points) to 83 s (300 atoms, 4 k-points) on 16 vCPUs (Intel Xeon), summing to 38 min.", "r²SCAN DFPT permittivity and Born charges with their ground state (60 atoms, 18 k-points, further k-points of its own for the field's response): 38 s on 16 vCPUs (Intel Xeon).", "phono3py and FourPhonon, phonon Boltzmann transport with three-phonon scattering and randomly sampled four-phonon processes, after a fit of force constants to given forces (60 atoms, 90 three-phonon q-points): 35 min on 32 vCPUs (AMD EPYC).", "Together these used 29 vCPU-hours."]}}